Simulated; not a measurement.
{"formula": "BaGa2SiSe6", "space_group": "P1", "property": "refractive index and optical absorption", "method": {"name": "r²SCAN+rVV10 by independent particles, moved to HSE06's gap, without excitons, local fields, phonons or spin–orbit coupling", "program": "dft", "known_error": "In our tests on 54 crystals with direct gaps over 1.2 eV, it missed the refractive index measured below the gap by 3% on average, while Abbe numbers were about a quarter too high, and absorption near the edge was often only half the measured."}, "notes": ["The onsets share the error of HSE06's gap. In our tests on 150 semiconductors to which it gave 1 to 4 eV, HSE06 missed the measured gap by 0.3 eV on average, and was up to about 1 eV too narrow in ionic ones.", "Coordinates of k are in the reciprocal axes of the conventional cell.", "The remaining notes are on the crystal's structure and ground state.", "The gap in r²SCAN+rVV10 is typically 20 to 30% too narrow, by our tests."], "caution": "Some of these results are doubtful; see the notes after them.", "structure": {"cell": {"a": 6.411, "b": 6.518, "c": 6.644, "alpha": 98.99, "beta": 103.7, "gamma": 98.1}, "sites": [["Ba", "1a", 0, 0, 0], ["Ga", "1a", 0.5352, 0.395, 0.8318], ["Ga", "1a", 0.7988, 0.5354, 0.423], ["Si", "1a", 0.3809, 0.8255, 0.5637], ["Se", "1a", 0.1252, 0.5983, 0.2958], ["Se", "1a", 0.244, 0.131, 0.5821], ["Se", "1a", 0.4367, 0.7412, 0.8892], ["Se", "1a", 0.5724, 0.2576, 0.1487], ["Se", "1a", 0.6999, 0.8804, 0.4719], ["Se", "1a", 0.8844, 0.4487, 0.7651]], "relaxed_in": "r²SCAN+rVV10", "starting_structure": "a calculated one from the Materials Project"}, "values": {"refractive_index_at_long_wavelengths": 2.51, "electronic_permittivity": 6.3, "refractive_index_at_589_nm": 2.67, "refractive_index_at_589_nm_by_polarisation": {"at 25° from a": 2.63, "at 42° from b": 2.64, "at 49° from b": 2.73}, "birefringence_at_long_wavelengths": 0.076, "birefringence_at_589_nm": 0.097, "abbe_number": 12, "onset_of_direct_absorption_at_1_per_μm_eV": 3.41, "onset_above_band_gap_eV": 0.37, "onset_of_direct_absorption_at_10_per_μm_eV": 3.65, "direct_absorption_at_589_nm_per_μm": 0, "efficiency_of_an_ideal_solar_cell_0.5_μm_thick_by_direct_absorption_percent": 1.7}, "ground_state": {"method": "r²SCAN+rVV10", "program": "dft", "energy_above_hull_meV_per_atom": 0, "magnetic_order": "none"}, "notes_on_the_results": {"notes": ["Every transition is moved up by 0.52 eV, which makes the least direct gap 3.21 eV, as in HSE06. The band gap in HSE06 is 3.04 eV, and without phonons nothing is absorbed between the two.", "The transition across r²SCAN+rVV10's least direct gap, at the zone-boundary point k = (0, 0.5, −0.5), is weak: its Kane energy 2|p|²/m is 0.06 eV, as a mean over polarisations. The first transition at that point whose mean Kane energy is 1 eV or more lies 1.37 eV higher.", "Some polarisation reaches 1 per μm at 3.39 eV, and at 3.49 eV all of them do, a spread of 0.10 eV. The first polarisation lies at 31° from b and the last at 45° from a, 89° apart.", "Up to 10 eV, the mean ε₂, smoothed, has a peak of 11 at 6.1 eV.", "Sunlight (AM1.5G) offers 1.6 mA/cm² above the band gap of 3.04 eV, of which a film 500 nm thick on a mirror, with no reflection at its front, absorbs 0.7 by direct transitions. With only the radiative loss of a perfect absorber with that gap, a film's efficiency would be 1.7%.", "Spin–orbit coupling, which is left out, narrows the band gap by 0.06 eV, and may move the onsets by as much."]}, "run_times": {"this_property": ["HSE06 single point with band energies (10 atoms, 48 k-points, bands at 7 k-points): 65 s on 16 vCPUs (AMD EPYC).", "r²SCAN+rVV10 single point with independent-particle optics, 2 runs (10 atoms, 75 k-points): 59 s (1 k-point for the optics, 26 empty bands) and 12 min (53 empty bands) on 4 vCPUs (AMD EPYC).", "Together these used 69 vCPU-minutes."]}}